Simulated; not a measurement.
{"formula": "HgGe2Br4", "space_group": "Cm", "property": "Bader charges", "method": {"name": "r²SCAN+rVV10, with Bader's analysis of the density", "program": "our DFT code", "known_error": "In our tests on over 100 crystals, our DFT code's and VASP's mean charges of an element differed by 0.01 e in the median, and by about 0.3 e at most, in perchlorates, where our DFT code's match a calculation with all the electrons."}, "notes": ["Sites are numbered by element in the order of the structure's list, and are given only where an element's atoms differ by 0.05 e or more.", "A Bader charge is not an oxidation state: in a salt it's usually smaller, and in an alloy it also counts how the atoms share the space.", "Our own script averages the atoms' charges, and gives any maximum of the density on a bond between two like atoms of a non-metal or metalloid to those atoms.", "The values leave out spin–orbit coupling.", "The remaining notes are on the crystal's structure and ground state.", "The gap of a halide in r²SCAN+rVV10 is typically 25 to 35% too narrow, by our tests."], "caution": "The crystal's structure or ground state is in some doubt; see the notes after the results.", "structure": {"cell": {"a": 10.394, "b": 7.746, "c": 6.147, "beta": 115.89}, "sites": [["Hg", "2a", 0, 0, 0], ["Ge", "4b", 0.1107, 0.247, 0.8017], ["Br", "2a", 0.1863, 0, 0.5992], ["Br", "2a", 0.6913, 0, 0.5568], ["Br", "4b", 0.3364, 0.2474, 0.1663]], "relaxed_in": "r²SCAN+rVV10", "starting_structure": "a calculated one from the Alexandria database"}, "values": {"mean_charges_e": {"Hg": 0.12, "Ge": 0.91, "Br": -0.49}, "charges_of_unlike_sites_e": {"Br1": -0.44, "Br2": -0.52, "Br3": -0.49}, "mean_basin_volumes_Å3": {"Hg": 28.5, "Ge": 23.3, "Br": 36.3}}, "ground_state": {"method": "r²SCAN+rVV10", "program": "our DFT code", "energy_above_hull_meV_per_atom": 107, "magnetic_order": "none"}, "notes_on_the_results": {"notes": ["The remaining notes are on the crystal's structure and ground state.", "The crystal's relaxation moved far from the starting structure."]}, "run_times": {"this_property": ["Our DFT code, r²SCAN+rVV10 single point with Bader charges (7 atoms, 175 k-points): 31 s on 4 vCPUs (Intel Xeon)."]}}